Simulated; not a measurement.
{"formula": "Sc2CO", "space_group": "Pmmn", "property": "band gap", "method": {"name": "HSE06, without phonons or spin–orbit coupling, but for the values that name the coupling", "program": "dft", "known_error": "In our tests on 27 semiconductors to which it gave under 1 eV, HSE06 missed the measured gap by 0.2 eV on average."}, "notes": ["HSE06's band edges were sought on its k-mesh, at points where the ground state's bands lie at or near their edges, and where its own levels pointed to a narrower gap. So a place that symmetry doesn't fix is usually taken from those bands, and is only rough.", "The change that spin–orbit coupling makes to the gap is from HSE06 made self-consistent with it.", "Coordinates of k are in the reciprocal axes of the conventional cell."], "caution": "The crystal's structure or ground state is in some doubt; see the notes after the results.", "structure": {"origin_choice": 2, "cell": {"a": 3.237, "b": 4.546, "c": 6.503}, "sites": [["Sc", "2a", 0.25, 0.25, 0.1176], ["Sc", "2a", 0.25, 0.25, 0.6343], ["C", "2b", 0.25, 0.75, 0.1358], ["O", "2b", 0.25, 0.75, 0.6171]], "relaxed_in": "r²SCAN", "starting_structure": "a calculated one from the Alexandria database"}, "values": {"band_gap_eV": 0.3, "gap_type": "indirect, but nearly direct", "valence_top_at": "Γ", "conduction_bottom_at": "near k = (0.46, 0, 0)", "least_direct_gap_eV": 0.33, "least_direct_gap_at": "Γ", "band_gap_with_spin_orbit_eV": 0.3, "least_direct_gap_with_spin_orbit_eV": 0.33}, "ground_state": {"method": "r²SCAN", "program": "dft", "energy_above_hull_meV_per_atom": 24, "band_gap_eV": 0.0, "magnetic_order": "none"}, "notes_on_the_results": {"notes": ["The remaining notes are on the crystal's structure and ground state.", "The crystal lies 24 meV per atom above another structure of this formula, one from our own calculations in space group I4_1/amd.", "The ground state's bands, in r²SCAN, touch or overlap only slightly, and that functional can close a real gap."]}, "run_times": {"this_property": ["HSE06 single point with band energies, 3 runs (8 atoms, 144 k-points, bands at 4 k-points): 9 to 14 s each on 16 vCPUs (AMD EPYC), summing to 33 s.", "r²SCAN+SOC single point with band energies (8 atoms, 280 k-points, with a search for the band edges over many further k-points): 6 s on 16 vCPUs (AMD EPYC).", "HSE06+SOC single point with band energies, 3 runs (8 atoms, 144 k-points): from 59 s to 1.8 min (both of those: bands at 4 k-points) on 16 vCPUs, summing to 3.8 min.", "Together these used 71 vCPU-minutes."]}}